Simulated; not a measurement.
{"formula": "ScGaF6", "space_group": "Fm-3m", "property": "Bader charges", "method": {"name": "r²SCAN, with Bader's analysis of the density", "program": "our DFT code", "known_error": "In our tests on over 100 crystals, our DFT code's and VASP's mean charges of an element differed by 0.01 e in the median, and by about 0.3 e at most, in perchlorates, where our DFT code's match a calculation with all the electrons."}, "notes": ["A Bader charge is not an oxidation state: in a salt it's usually smaller, and in an alloy it also counts how the atoms share the space.", "Our own script averages the atoms' charges, and gives any maximum of the density on a bond between two like atoms of a non-metal or metalloid to those atoms.", "The remaining notes are on the crystal's structure and ground state.", "The gap of a halide in r²SCAN is typically 25 to 35% too narrow, by our tests."], "caution": "The crystal's structure or ground state is in some doubt; see the notes after the results.", "values": {"mean_charges_e": {"Sc": 2.3, "Ga": 2.26, "F": -0.76}, "mean_basin_volumes_Å3": {"Sc": 8.1, "Ga": 6.3, "F": 15.6}}, "structure": {"cell": {"a": 7.789}, "sites": [["Sc", "4a", 0, 0, 0], ["Ga", "4b", 0.5, 0.5, 0.5], ["F", "24e", 0.2582, 0, 0]], "relaxed_in": "r²SCAN", "starting_structure": "a calculated one from the Alexandria database"}, "ground_state": {"method": "r²SCAN", "program": "our DFT code", "energy_above_hull_meV_per_atom": 6, "magnetic_order": "none"}, "notes_on_the_results": {"notes": ["The basins leave out 8% of the cell, where the density is under 0.001 electrons per bohr³.", "The remaining notes are on the crystal's structure and ground state.", "The crystal lies 6 meV per atom above another structure of this formula, one from our own calculations in space group R-3."]}, "run_times": {"this_property": ["Our DFT code, r²SCAN single point with Bader charges (8 atoms, 7×7×7 k-mesh): 6 s on 4 vCPUs (AMD EPYC)."]}}